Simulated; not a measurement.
{"formula": "MgMn2S4", "space_group": "Imma", "property": "relaxed structure and formation energy", "method": {"name": "r²SCAN", "program": "dft", "known_error": "On compounds other than oxides and halides in our tests, it missed measured formation enthalpies by 0.06 eV per atom and volumes by 1.6% on average. Its competing phases and elements may have used any of our builds. Put on one zero, their energies agreed within 0.13 meV per atom in nine of ten, but about one magnetic run in fifty ended in another state."}, "notes": ["The hull is built from a list of measured and predicted phases of these elements, in the same method. Most of those were relaxed by a learned potential and then loosely by DFT, which in a few left the potential's cell as it was.", "In our tests the cohesive energies of 22 transition metals missed by 0.4 eV per atom on average, and a compound carries its elements' errors in proportion.", "A label such as Mn1 counts that element's sites, in the structure's order.", "The formation energy is relative to hcp Mg, antiferromagnetic δ-Mn (lower in r²SCAN than its usual form) and orthorhombic S₈.", "The relaxed crystal is itself among the listed phases, one from the Materials Project.", "Its gap is called direct or indirect in the zone of the magnetic cell, which is twice as large as the crystal's primitive cell and folds its bands.", "r²SCAN can choose the wrong magnetic order, or give one to a crystal that really has none."], "caution": "Some of these results are doubtful; see the notes after them.", "values": {"formation_energy_eV_per_atom": -1.092, "energy_above_hull_meV_per_atom": 42, "cohesive_energy_eV_per_atom": 3.95, "band_gap_eV": 0.13, "gap_is_direct": false, "least_direct_gap_eV": 0.4, "density_g_per_cm3": 3.3, "volume_Å3_per_atom": 18.88, "magnetic_order": "antiferromagnetic", "kind_of_order_is_decided_in_this_method": true, "net_moment_μB_per_formula_unit": 0.0, "dimensions_of_bonding": 3, "is_polar": false, "nearest_neighbours_Å": {"Mn–S": 2.38, "Mg–S": 2.56}, "neighbours": {"Mg": "6 S at 2.56 Å [MgS₆ octahedron, angles 83 to 97°]", "Mn1": "6 S at 2.55 Å [MnS₆ octahedron, angles 83 to 97°]", "Mn2": "6 S (2 at 2.38 and 4 at 2.39 Å) [MnS₆ octahedron, angles 85 to 95°]", "S1": "3 Mn (2 at 2.39 and 1 at 2.55 Å) and 1 Mg at 2.56 Å", "S2": "3 Mn (1 at 2.38 and 2 at 2.55 Å) and 2 Mg at 2.56 Å"}, "shortest_distances_of_other_pairs_Å": {"Mg–Mn": 3.53, "Mn–Mn": 3.53, "Mg–Mg": 3.68}, "lowest_mixture_of_other_formulas": [{"formula": "MnS2", "space_group": "P-3m1", "share_of_atoms": 0.429, "formation_energy_eV_per_atom": -0.782, "structure_is_by_analogy": true}, {"formula": "MgS", "space_group": "Fm-3m", "share_of_atoms": 0.286, "formation_energy_eV_per_atom": -1.677, "structure_is_from": "the Materials Project"}, {"formula": "MnS", "space_group": "F-43m", "share_of_atoms": 0.286, "formation_energy_eV_per_atom": -1.12, "structure_is_from": "the Materials Project"}], "energy_above_that_mixture_meV_per_atom": 42}, "structure": {"cell": {"a": 7.069, "b": 7.352, "c": 10.174}, "sites": [["Mg", "4a", 0, 0, 0], ["Mn", "4b", 0, 0, 0.5], ["Mn", "4c", 0.25, 0.25, 0.25], ["S", "8h", 0, 0.0316, 0.2507], ["S", "8i", 0.2489, 0.25, 0.4839]], "relaxed_in": "r²SCAN", "before_relaxation": {"source": "a calculated one from the Materials Project", "space_group": "C2/m", "cell": {"a": 12.04, "b": 6.941, "c": 7.225, "beta": 125.17}, "sites": [["Mg", "2a", 0, 0, 0], ["Mg", "2c", 0, 0, 0.5], ["Mn", "2b", 0, 0.5, 0], ["Mn", "2d", 0, 0.5, 0.5], ["Mn", "4e", 0.25, 0.25, 0], ["S", "4i", 0.2546, 0, 0.2287], ["S", "4i", 0.2603, 0, 0.7878], ["S", "8j", 0.0101, 0.2617, 0.7708]]}}, "notes_on_the_results": {"notes": ["DFT reaches this structure both by itself and after a learned potential has taken the relaxation's first steps. No distortion of lower symmetry was looked for, except any that an order of spins or orbitals brings, so the crystal may be unstable against one.", "The crystal's relaxation began in space group C2/m with 14 atoms in the primitive cell, and ended within 0.03 Å of the higher symmetry of space group Imma.", "Through its 6 S, Mg shares edges with 2 Mg and 6 Mn, and corners with 6 Mn. Through its 6 S, Mn1 shares edges with 2 Mg and 6 Mn, and corners with 6 Mg. Through its 6 S, Mn2 shares edges with 4 Mg and 6 Mn.", "The MnS in the mixture lies 45 meV per atom below its usual form, which is in space group Fm-3m (COD 9008675).", "Learned potentials relaxed some other structures of this formula and put them higher, and DFT didn't calculate them, so one may still be lower. The nearest are in space groups I4_1/amd and Fd-3m, and are estimated to lie about 20 and 20 meV per atom higher.", "In its magnetic order, a distortion shifts atoms by up to 0.05 Å, which is averaged out in the structure that is given. Before that averaging, Mn1 has 6 S (3 at 2.53 and 3 at 2.57 Å).", "Calculated moments can open a gap as narrow as this crystal's in one that is really a metal, as r²SCAN's do in TaSe₂, though a real gap may also be wider."]}, "run_times": {"relaxation_and_ground_state": ["The learned potential PET-OMat, first guess at the structure, which DFT may not use (14 atoms): 10 s on 4 vCPUs (AMD EPYC).", "r²SCAN single point, 2 runs (14 atoms, 48 k-points, spin-polarised): 25 to 28 s each on 4 vCPUs (Intel Xeon).", "r²SCAN single point, 14 runs (spin-polarised): from 6 s (14 atoms, 192 k-points, light settings) to 56 s (28 atoms, 96 k-points, light settings) on 16 vCPUs, summing to 4.3 min.", "r²SCAN relaxation, 5 runs (spin-polarised): from 9 s (14 atoms, 4×4×4 k-mesh, 5 steps) to 83 s (28 atoms, 192 k-points, 2 steps) on 16 vCPUs, summing to 4.1 min.", "r²SCAN single point with band energies, 3 runs (28 atoms, 192 k-points, spin-polarised): from 1.8 min (bands at 20 k-points) to 2.3 min (bands at 91 k-points) on 16 vCPUs (Intel Xeon), summing to 6.0 min.", "Together these used 3.9 vCPU-hours."]}}